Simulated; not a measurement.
{"formula": "SrMgNiGe2", "space_group": "I-4m2", "property": "relaxed structure and formation energy", "method": {"name": "r²SCAN", "program": "dft", "known_error": "On alloys and other crystals with few anions or none in our tests, it missed measured formation enthalpies by 0.05 eV per atom and volumes by 1.5% on average. Its competing phases and elements may have used any of our builds. Put on one zero, their energies agreed within 0.13 meV per atom in nine of ten, but about one magnetic run in fifty ended in another state."}, "notes": ["A learned potential took the relaxation's first steps, and DFT finished it. No distortion of lower symmetry was looked for, except any that an order of spins or orbitals brings, so the crystal may be unstable against one.", "The hull is built from a list of measured and predicted phases of these elements, in the same method. Most of those were relaxed by a learned potential and then loosely by DFT, which in a few left the potential's cell as it was.", "In our tests the cohesive energies of 22 transition metals missed by 0.4 eV per atom on average, and a compound carries its elements' errors in proportion.", "The states at the Fermi level are averaged over about 0.1 eV.", "Our list of phases has no other structure of this formula, so none was compared."], "values": {"formation_energy_eV_per_atom": -0.435, "energy_above_hull_meV_per_atom": 89, "cohesive_energy_eV_per_atom": 3.62, "band_gap_eV": 0.0, "states_at_fermi_level_per_eV_per_atom": 0.45, "unenhanced_sommerfeld_coefficient_mJ_per_K2_per_mol_of_atoms": 1.06, "density_g_per_cm3": 5.29, "volume_Å3_per_atom": 19.83, "magnetic_order": "none", "dimensions_of_bonding": 3, "is_polar": false, "nearest_neighbours_Å": {"Mg–Ge": 2.57, "Ni–Ge": 2.57, "Sr–Ge": 3.28}, "neighbours": {"Sr": "8 Ge at 3.28 Å, 4 Mg at 3.46 Å and 4 Ni at 3.46 Å", "Mg": "4 Ge at 2.57 Å, 4 Ni at 3.01 Å and 4 Sr at 3.46 Å", "Ni": "4 Ge at 2.57 Å, 4 Mg at 3.01 Å and 4 Sr at 3.46 Å", "Ge": "2 Mg at 2.57 Å, 2 Ni at 2.57 Å, 1 Ge at 2.58 Å and 4 Sr at 3.28 Å"}, "lowest_mixture_of_other_formulas": [{"formula": "SrMg2Ge2", "space_group": "I4/mmm", "share_of_atoms": 0.5, "formation_energy_eV_per_atom": -0.526, "structure_is_by_analogy": true}, {"formula": "SrNi2Ge2", "space_group": "I4/mmm", "share_of_atoms": 0.5, "formation_energy_eV_per_atom": -0.521, "structure_is_from": "the Materials Project"}], "energy_above_that_mixture_meV_per_atom": 89}, "structure": {"cell": {"a": 4.262, "c": 10.918}, "sites": [["Sr", "2a", 0, 0, 0], ["Mg", "2c", 0, 0.5, 0.25], ["Ni", "2d", 0, 0.5, 0.75], ["Ge", "4e", 0, 0, 0.3819]], "relaxed_in": "r²SCAN", "before_relaxation": {"source": "a calculated one from the Open Quantum Materials Database", "space_group": "I-4m2", "cell": {"a": 4.285, "c": 10.943}, "sites": [["Sr", "2a", 0, 0, 0], ["Mg", "2c", 0, 0.5, 0.25], ["Ni", "2d", 0, 0.5, 0.75], ["Ge", "4e", 0, 0, 0.3821]]}}, "notes_on_the_results": {"notes": ["The formation energy is relative to fcc Sr (ferromagnetic in r²SCAN, unlike the real metal; the moments lower that metal by about 8 meV per Sr atom), hcp Mg, ferromagnetic fcc Ni and diamond Ge.", "No lower state came from starting with parallel or opposed spins."]}, "run_times": {"relaxation_and_ground_state": ["The learned potential PET-OMat, first guess at the structure, which DFT may not use (5 atoms): 13 s on 4 vCPUs (AMD EPYC).", "r²SCAN single point, 10 runs: from 4 s (5 atoms, 392 k-points, light settings) to 35 s (10 atoms, 200 k-points, spin-polarised, light settings) on 4 vCPUs, summing to 2.0 min.", "r²SCAN single point (10 atoms, 256 k-points, spin-polarised, light settings): 15 s on 16 vCPUs (AMD EPYC).", "r²SCAN relaxation (5 atoms, 400 k-points, 5 steps): 12 s on 4 vCPUs (AMD EPYC).", "r²SCAN single point with band energies (5 atoms, 512 k-points, bands at 187 k-points): 32 s on 4 vCPUs (AMD EPYC).", "Together these used 16 vCPU-minutes."]}}